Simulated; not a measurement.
{"formula": "YPd2B2C", "space_group": "I4/mmm", "property": "surface energy and work function", "of": {"face": "(0 0 1)", "termination": "half a plane of Pd, with B at 1.23 Å beneath it as cut"}, "method": {"name": "r²SCAN on a slab", "program": "dft", "known_error": "In our r²SCAN tests, work functions were 0.2 eV too low on average and up to 0.7 (37 faces of 16 crystals), and five elements' mean surface energies within 21% of measurement; compounds' are untested."}, "notes": ["The surface stress is rough: in our test on one face of a metal, it went from 0.8 to 1.9 N/m with the mesh and the thickness.", "The cut leaves half of one plane on each side, and a face that ends in a whole plane can have very different values.", "The cut breaks 28.4 Pd–B (2.24 Å), 28.4 Pd–Pd (2.65 Å) and 28.4 Y–Pd (3.29 Å) bonds per nm², for the two new faces together.", "The slab is bare and stoichiometric. A learned potential (PET-OMat) chose its cut and starting positions, from which r²SCAN relaxed it. A reconstruction may have been missed, and no other thickness was tried."], "structure": {"cell": {"a": 3.751, "c": 10.798}, "sites": [["Y", "2a", 0, 0, 0], ["Pd", "4d", 0, 0.5, 0.25], ["B", "4e", 0, 0, 0.3638], ["C", "2b", 0, 0, 0.5]], "relaxed_in": "r²SCAN", "starting_structure": "a calculated one from the Materials Cloud three-dimensional crystals database, as copied in the data set Massive Atomic Diversity", "slab": {"atoms": 18, "thickness_A": 16.2, "surface_cell": {"a": 3.75, "b": 3.75, "gamma": 90.0}}}, "values": {"surface_energy_J_per_m2": 1.91, "work_function_eV": 4.18, "tensile_surface_stress_averaged_over_directions_N_per_m": 3.3, "outer_atoms_move_out_from_slab_middle_A": {"Pd": -0.28}}, "ground_state": {"method": "r²SCAN", "program": "dft", "energy_above_hull_meV_per_atom": 64, "magnetic_order": "none"}, "notes_on_the_results": {"notes": ["Another cut of this face gives 1.93 J/m², as the mean of its two sides."]}, "run_times": {"this_property": ["The learned potential PET-OMat, first guess at the structure, which DFT may not use (6 atoms): 9 s on 4 vCPUs (Intel Xeon).", "The learned potential PET-OMat, screening and relaxations of candidate slabs, 3 runs (at most 112 atoms): from 34 s (1 face) to 3.8 min (13 faces) on 16 vCPUs (Intel Xeon), summing to 5.1 min.", "r²SCAN relaxation in a fixed cell, 5 runs (cell with vacuum): from 17 s (18 atoms, 100 k-points, 4 steps) to 74 s (48 atoms, 30 k-points, 6 steps) on 16 vCPUs (AMD EPYC), summing to 3.1 min.", "r²SCAN single point, 6 runs: from 16 s (18 atoms, 225 k-points, cell with vacuum) to 72 s (48 atoms, 72 k-points, cell with vacuum) on 16 vCPUs (AMD EPYC), summing to 3.9 min.", "r²SCAN single point, 3 runs (6 atoms): from 50 s (2,925 k-points) to 86 s (2,772 k-points) on 4 vCPUs (AMD EPYC), summing to 3.5 min.", "Together these used 3.5 vCPU-hours.", "These runs were for 5 cuts of its faces together."]}}